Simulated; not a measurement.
{"material": "amorphous Zn₆₇In₁₇W₁₆ oxide", "family": "amorphous oxide semiconductors", "design": {"base": "Zn", "second": "W", "second_percent": 16, "third": "In", "third_percent": 17, "fourth": null, "fourth_percent": 0}, "nominal_atomic_percent": {"In": 7.07, "O": 58.42, "W": 6.65, "Zn": 27.86}, "method": "One cell of this glass, which learned potentials quenched from the melt and DFT then relaxed. One cell's values scatter about the glass's. Springs kept the hot anions from pairing. So fast a quench leaves more disorder than a real glass has, and the composition may really crystallise or unmix. VASP then calculated the cells in r²SCAN+rVV10 at one k-point, without spin. A cell counts as relaxed if no force is over 0.15 eV/Å. A learned potential proposes how the ions follow a strain or a field, and directions in which it slides are pinned. That can leave one cell's modulus a fifth too high. The moduli are Voigt's averages, an upper bound. Neighbours are counted within 1.32 times the cation's usual distance to its three nearest anions, and their means are over the cations. The mean bond length averages each kind of bond's median. The formation energy is from the elements' crystals and molecules, whose runs had their own cutoff and k-meshes, with no correction. The electrons' responses are plain r²SCAN's. ε∞ is from our DFT code, by perturbation theory on a 3×3×3 mesh, with the cells as VASP had relaxed them. The ions' part of κ is VASP's, with Born charges from a finite field at one k-point. The spectrum is VASP's, of independent electrons on a 3×3×3 mesh, with the empty bands raised by HSE06's shift. Tauc's line is fitted where α is 30,000 to 200,000 per cm, and no gap is given where it ends well below the cells' lowest transitions. The index is at 633 nm, from our DFT code's ε∞, with that spectrum's dispersion.", "check_against_measurements": {"summary": "Against measurements on dense films and bulk glasses of oxides and oxynitrides, this method's mean error, and its root-mean-square error in a change, were: density 1% low and 5% (45 cases); Young's modulus 18% low and 21% (29 cases); index 1% high and 3% (34 cases); dielectric constant κ 3% low and 37% (76 cases); Tauc gap 13% low and 23% (31 cases, and 1 with no value). Over amorphous materials of all sorts, they were 1% high and 2% for 50 bond lengths, and 1% high and 13% for 53 coordination numbers. No formation energy or thermal conductivity was compared. Those cases had ε∞ from VASP's finite field at one k-point, so the index and κ with our DFT code's ε∞ haven't been compared with measurements.", "properties": {"density": {"bar": "met", "least_change_taken_as_resolved": "12%"}, "Young's modulus": {"bar": "missed, with an error in a change of 21% (23% among films), against a bar of 11% and 64% for predicting no change", "least_change_taken_as_resolved": "26%"}, "refractive index": {"bar": "missed, with an error in a change of 4.1% among films, against a bar of 3.5% and 19% for predicting no change", "least_change_taken_as_resolved": "7%"}, "dielectric constant κ": {"bar": "missed, with an error in a change of 37% (45% among films), against a bar of 15% and 90% for predicting no change", "least_change_taken_as_resolved": "57%"}, "mean bond length": {"bar": "missed, with an error in a change of 2.7% among films, against a bar of 2% and 22% for predicting no change", "least_change_taken_as_resolved": "4%"}, "mean coordination number": {"bar": "missed, with an error in a change of 13% (15% among films), against a bar of 10% and 69% for predicting no change", "least_change_taken_as_resolved": "17%"}}}, "atoms_in_the_cell": {"In": 6, "O": 57, "W": 7, "Zn": 27}, "density_g_per_cm3": 6.107, "youngs_modulus_gpa": 74.828, "mean_coordination": 4.475, "mean_bond_length_angstrom": 1.979, "formation_energy_ev_per_atom": -1.792, "static_dielectric_constant": 17.848, "refractive_index": 2.068, "bulk_modulus_gpa": 70.939, "shear_modulus_gpa": 28.254, "electronic_dielectric_constant": 4.07, "hse06_gap_between_levels_at_gamma_ev": 3.377, "failures": [], "structure_from_the_learned_potential": {"cubic_cell_side_angstrom": 10.833, "positions_angstrom": {"In": [[9.626, 10.583, 2.44], [7.308, 7.881, 3.047], [1.908, 1.787, 8.627], [3.762, 7.558, 8.079], [9.231, 2.834, 4.022], [0.109, 3.467, 1.19]], "O": [[1.611, 3.069, 10.336], [5.686, 4.302, 5.332], [5.58, 0.648, 5.469], [2.797, 4.0, 5.241], [2.518, 1.134, 3.902], [1.124, 3.685, 7.632], [2.694, 8.063, 0.933], [8.845, 3.835, 5.848], [9.549, 4.188, 2.538], [3.813, 5.464, 0.531], [4.23, 2.926, 3.178], [4.366, 7.163, 6.026], [0.595, 2.857, 4.324], [5.953, 4.676, 1.923], [1.96, 3.752, 2.192], [3.691, 9.518, 3.192], [1.638, 6.896, 6.614], [8.725, 2.249, 9.296], [8.025, 8.105, 9.257], [10.466, 1.441, 1.303], [7.928, 6.179, 4.038], [0.544, 9.686, 1.861], [9.638, 7.035, 6.555], [3.872, 1.107, 8.5], [10.828, 6.655, 4.254], [2.546, 8.743, 9.243], [0.587, 0.402, 9.63], [3.889, 5.477, 8.023], [5.308, 9.14, 7.749], [6.747, 2.477, 7.33], [7.619, 9.938, 2.934], [5.668, 0.944, 2.189], [9.244, 0.744, 4.281], [5.837, 8.508, 4.463], [1.399, 0.964, 6.764], [8.028, 9.574, 6.147], [10.827, 8.32, 10.091], [5.15, 7.353, 9.943], [5.515, 10.195, 10.637], [8.518, 4.624, 8.255], [6.835, 5.322, 10.385], [8.621, 10.358, 0.431], [10.012, 4.591, 10.567], [0.579, 6.428, 1.321], [5.707, 7.341, 1.758], [6.899, 6.53, 7.0], [4.802, 2.755, 0.438], [10.679, 9.269, 7.094], [8.818, 7.507, 1.702], [0.693, 9.218, 4.719], [7.044, 2.816, 3.552], [2.718, 7.318, 3.963], [9.566, 1.634, 6.881], [3.297, 9.583, 5.905], [3.105, 0.376, 0.703], [1.668, 6.059, 9.598], [7.487, 2.561, 0.859]], "W": [[8.409, 2.915, 7.577], [2.487, 3.005, 3.802], [6.065, 2.74, 1.894], [3.957, 8.404, 4.684], [5.429, 6.145, 0.467], [1.31, 7.292, 10.818], [0.319, 7.642, 5.676]], "Zn": [[0.924, 9.626, 8.625], [9.728, 6.091, 2.638], [3.664, 9.441, 10.784], [4.674, 0.072, 7.082], [1.831, 10.747, 5.285], [6.319, 9.011, 9.381], [0.493, 4.475, 9.242], [9.725, 10.696, 6.023], [1.818, 8.612, 2.742], [9.611, 0.903, 10.324], [7.533, 6.244, 8.788], [8.335, 5.719, 5.897], [0.444, 2.551, 6.209], [7.13, 10.67, 4.696], [5.743, 2.476, 5.334], [3.113, 3.685, 0.464], [6.554, 4.891, 3.793], [6.818, 10.503, 1.195], [2.416, 4.969, 6.925], [3.815, 0.457, 2.534], [8.262, 3.915, 10.479], [4.55, 1.105, 10.269], [6.486, 8.33, 6.385], [1.207, 0.315, 0.721], [8.921, 8.575, 7.631], [9.055, 8.451, 0.101], [5.261, 5.42, 6.717]]}}, "structure_relaxed_by_dft": {"cubic_cell_side_angstrom": 10.816, "positions_angstrom": {"In": [[9.659, 10.576, 2.437], [7.307, 7.89, 3.066], [1.878, 1.81, 8.59], [3.753, 7.518, 8.104], [9.217, 2.842, 3.977], [0.157, 3.474, 1.172]], "O": [[1.604, 3.079, 10.295], [5.705, 4.322, 5.319], [5.449, 0.672, 5.478], [2.87, 3.966, 5.268], [2.48, 1.148, 3.86], [1.077, 3.691, 7.603], [2.688, 8.032, 0.936], [8.878, 3.813, 5.815], [9.529, 4.179, 2.483], [3.817, 5.446, 0.522], [4.269, 2.923, 3.177], [4.393, 7.149, 6.02], [0.63, 2.98, 4.302], [5.949, 4.663, 1.914], [2.01, 3.755, 2.168], [3.712, 9.479, 3.188], [1.634, 6.871, 6.604], [8.673, 2.269, 9.302], [8.03, 8.112, 9.238], [10.484, 1.444, 1.28], [7.925, 6.179, 4.037], [0.531, 9.605, 1.775], [9.604, 7.045, 6.525], [3.834, 1.127, 8.494], [10.81, 6.616, 4.239], [2.519, 8.71, 9.245], [0.556, 0.414, 9.561], [3.878, 5.447, 8.021], [5.252, 9.116, 7.758], [6.734, 2.541, 7.296], [7.656, 9.954, 2.991], [5.644, 0.894, 2.254], [9.497, 0.794, 4.239], [5.842, 8.542, 4.487], [1.447, 1.007, 6.712], [7.96, 9.597, 6.154], [10.793, 8.312, 10.017], [5.158, 7.339, 9.947], [5.527, 10.175, 10.642], [8.612, 4.646, 8.2], [6.856, 5.31, 10.383], [8.615, 10.358, 0.452], [9.971, 4.584, 10.561], [0.549, 6.426, 1.306], [5.701, 7.334, 1.79], [6.898, 6.502, 7.033], [4.797, 2.718, 0.454], [10.667, 9.271, 7.002], [8.784, 7.507, 1.697], [0.703, 9.168, 4.629], [7.045, 2.794, 3.578], [2.72, 7.253, 3.936], [9.553, 1.624, 6.896], [3.232, 9.537, 5.887], [3.097, 0.349, 0.682], [1.655, 6.046, 9.578], [7.443, 2.504, 0.919]], "W": [[8.415, 2.929, 7.571], [2.491, 3.02, 3.806], [6.0, 2.702, 1.956], [3.926, 8.361, 4.676], [5.442, 6.121, 0.497], [1.293, 7.298, 10.785], [0.315, 7.625, 5.653]], "Zn": [[0.914, 9.61, 8.571], [9.712, 6.083, 2.613], [3.694, 9.388, 10.792], [4.56, 0.048, 7.08], [1.77, 10.726, 5.239], [6.31, 8.988, 9.369], [0.431, 4.491, 9.2], [9.63, 10.699, 5.966], [1.781, 8.563, 2.746], [9.583, 0.924, 10.305], [7.607, 6.222, 8.805], [8.315, 5.687, 5.899], [0.409, 2.552, 6.165], [6.86, 10.524, 4.682], [5.743, 2.488, 5.363], [3.125, 3.67, 0.432], [6.538, 4.907, 3.769], [6.824, 10.493, 1.228], [2.396, 4.956, 6.911], [3.768, 0.436, 2.517], [8.23, 3.875, 10.59], [4.544, 1.081, 10.243], [6.456, 8.283, 6.421], [1.201, 0.281, 0.657], [8.908, 8.588, 7.609], [9.055, 8.458, 0.105], [5.26, 5.389, 6.729]]}}, "run_times": ["r²SCAN response to a field in our DFT code, 4 runs (97 to 100 atoms): 28 to 38 s each on one H100."]}